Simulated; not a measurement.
{"formula": "NbWCrMn", "space_group": "F-43m", "property": "orbital make-up of the electronic states", "method": {"name": "r²SCAN, with Löwdin's projections of the states", "program": "our DFT code", "known_error": "In our tests on 61 crystals, our DFT code and VASP agreed within 0.05 eV on a centre and 1 point on a share nine times in ten, but another choice of orbitals often changes a share by 10 to 60% of itself, and typically moves a centre by 0.1 eV, or by 0.3 for an early metal's d and 0.7 for a metal's p."}, "notes": ["Our DFT code projects the states on free atoms' orbitals, made orthogonal by Löwdin's method, and our own script averages over energy, so counts and shares are approximate.", "A shell's centre is the mean energy of the middle 80% of its filled states, over all its element's atoms, and its marks are the means around their 10% and 90% points. Its count includes its share of the bonds, so a formally empty shell has one too.", "Energies are from the Fermi level, and states are counted down to −12 eV, or −17 for Nb 4d, W 5d and Cr 3d. A shell may have gaps between its marks, so its centre is a mean and needn't be a level. Weight in a distant band can pull a mark far out, and the centre too.", "Densities of states are of both spins, and are converged to about 5%, except beside narrow peaks and in dips. Those at the Fermi level are averaged over about 0.1 eV, so beside a steep edge they take in its tail.", "The rest of the states lies in shells that aren't named, such as most elements' outer s, or in no orbital, as between the atoms. Most metals' empty p shells aren't projected on, so their neighbours' counts and shares take in part of that weight.", "These states are calculated without spin–orbit coupling, which would split W 5d.", "The remaining notes are on the crystal's structure and ground state.", "r²SCAN puts the magnetic metals Cr, Fe and Co too low in energy beside many of their compounds, so one that has been made can seem unstable, most of all where that element is among its competing phases."], "structure": {"cell": {"a": 6.056}, "sites": [["Nb", "4a", 0, 0, 0], ["W", "4b", 0.5, 0.5, 0.5], ["Cr", "4c", 0.25, 0.25, 0.25], ["Mn", "4d", 0.75, 0.75, 0.75]], "relaxed_in": "r²SCAN", "starting_structure": "a calculated one from the Alexandria database"}, "values": {"filled_shells": {"Nb 4d": {"electrons_per_atom": 4.3, "centre_eV": -2.98, "lower_mark_eV": -4.9, "upper_mark_eV": -1.2}, "W 5d": {"electrons_per_atom": 4.9, "centre_eV": -3.07, "lower_mark_eV": -4.6, "upper_mark_eV": -1.4}, "Cr 3d": {"electrons_per_atom": 5.2, "centre_eV": -2.04, "lower_mark_eV": -4.2, "upper_mark_eV": -0.7}, "Mn 3d": {"electrons_per_atom": 5.9, "centre_eV": -2.23, "lower_mark_eV": -4.0, "upper_mark_eV": -0.8}}, "states_at_the_fermi_level_per_eV_per_atom": 0.36, "mean_states_per_eV_per_atom_in_ranges_from_the_fermi_level": {"−1.5 to 0 eV": 0.9, "−0.3 to 0 eV": 0.18, "0 to 0.3 eV": 0.43, "0 to 1.5 eV": 1.21}, "shares_at_the_fermi_level_percent": {"Cr 3d": 33, "Mn 3d": 21, "Nb 4d": 16, "W 5d": 10, "the rest": 20}, "states_at_the_fermi_level_per_eV_per_atom_of_its_element": {"Nb 4d": 0.24, "W 5d": 0.15, "Cr 3d": 0.47, "Mn 3d": 0.3}}, "ground_state": {"method": "r²SCAN", "program": "our DFT code", "energy_above_hull_meV_per_atom": 152, "magnetic_order": "none"}, "notes_on_the_results": {"notes": ["Within 1.5 eV of the Fermi level the density of states, per eV and atom and averaged over about 0.1 eV, is highest (2.56) at +1.15 eV. It stays above half of that from +0.83 to +1.38 eV. Within 1.5 eV of the Fermi level it is lowest (0.15) at −0.15 eV."]}, "run_times": {"this_property": ["Our DFT code, r²SCAN single point with density of states (4 atoms, 10×10×10 k-mesh, 19×19×19 k-mesh for the density of states): 14 s on 4 vCPUs (AMD EPYC)."]}}